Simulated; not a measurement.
{"formula": "CsTeSe3", "space_group": "P2_1/c", "property": "point defect", "of": {"defect": "O on Se's site", "site": ["Se", "4e", 0.1151, 0.5975, 0.4678]}, "method": {"name": "r²SCAN+rVV10 supercell at one k-point, searched from several starting structures in PBEsol, corrected for its size, and set against HSE06's band edges", "program": "VASP 6.6.1, with our DFT code for the band edges and the permittivity, and pydefect 0.10.1 for the correction", "known_error": "This sort of defect wasn't checked systematically, but donors' levels deeper than 0.1 eV were 0.4 eV from measured ones on average, and anion vacancies' 0.6 eV; formation energies were 0.5 eV off for Schottky and Frenkel pairs, nearly all in halides, and a like calculation of neutral oxygen vacancies was 0.8 eV off."}, "notes": ["Charges from +4 to −2 were calculated, in a supercell of 60 atoms whose images lie 10.1 Å apart. There, at one mean-value k-point, away from Γ, VASP relaxed 26 defect structures with PBEsol, and then, with r²SCAN+rVV10, the best at each charge that the defect held. A relaxation stops, often at its first step in the second functional, once it is predicted to gain under 4 meV more in the first or 8 meV in the second, and that gain is counted. One that runs out of steps may have up to 50 meV left. The size correction (after Kumagai and Oba) uses a static permittivity of 8 to 23 by axis. Of three sites it is on the one that is lowest at a charge of 0, by 0.09 and 0.25 eV in PBEsol. Its other charges were started only there, and on another site its levels may differ.", "O₂ is taken as no richer than at 1000 K and 1 bar, and all else is at 0 K.", "The remaining notes are on the crystal's structure and ground state.", "Without spin–orbit coupling, a narrow gap in r²SCAN+rVV10 of a compound of Sb, Te, Hg or Tl can be too wide as well as too narrow."], "caution": "Some of these results are doubtful; see the notes after them.", "structure": {"cell": {"a": 7.44, "b": 6.756, "c": 13.426, "beta": 95.66}, "sites": [["Cs", "4e", 0.1384, 0.1104, 0.3568], ["Te", "4e", 0.3762, 0.5663, 0.6246], ["Se", "4e", 0.1151, 0.5975, 0.4678], ["Se", "4e", 0.3469, 0.0059, 0.7095], ["Se", "4e", 0.4528, 0.1982, 0.5798]], "relaxed_in": "r²SCAN+rVV10", "starting_structure": "a calculated one from the Materials Project"}, "values": {"host_band_gap_eV": 1.3, "stable_charges": [0, -2], "further_charges_may_be_stable": true, "transition_levels": [{"charges": "0/-2", "above_valence_band_eV": 0.73, "below_conduction_band_eV": 0.57}], "formation_energy_with_fermi_level_at_valence_band_top_eV": {"+2": 2.1, "+1": 1.99, "0": 1.13, "-2": 2.6}, "formation_energy_with_fermi_level_in_mid_gap_eV": 1.13, "growth_for_these_energies": {"favours_the_defect": "most", "chemical_potentials_from_elements_at_0_K_eV": {"O": -1.64, "Se": -0.02}, "in_equilibrium_with": ["solid Cs₂TeSe₄ (structure by analogy)", "solid CsSe₄ from the Materials Project", "solid Cs₂Te₄O₉ from the Materials Project"]}}, "ground_state": {"method": "r²SCAN+rVV10", "program": "our DFT code", "energy_above_hull_meV_per_atom": 0, "magnetic_order": "none"}, "notes_on_the_results": {"notes": ["Aligned by the mean electrostatic potential, HSE06's valence-band top lies 0.18 eV below r²SCAN+rVV10's, and its conduction-band bottom 0.24 eV above r²SCAN+rVV10's, whose gap is 0.89 eV with the supercell's settings. These values leave out spin–orbit coupling, which narrows the ground state's gap by 0.02 eV. Unless it is said below, a deep level stays put while those edges move, so its depth changes by that edge's shift.", "The level (0/−2) is where those two charges cross, but the charge −1 may be stable between them, since its hole might trap itself in so polar a crystal, and no distortion that would trap it was calculated. The charge of 0 may not be stable at all, since the state at a charge of −1 may lie lower.", "At a charge of 0, it has 1 Se at 1.84 Å and 1 Te at 2.18 Å, where Se had 1 Se at 2.39 Å and 1 Te at 2.73 Å, and lies 0.6 Å off the site. At a charge of −2, it has 1 Te at 1.90 Å, where Se had 1 Se at 2.39 Å and 1 Te at 2.73 Å (of which 1 Se is now 3.04 Å away).", "At a charge of −2 at least one starting structure didn't settle, or rearranged the whole cell, and is left out.", "These further numbers aren't settled. A state at a charge of −1 isn't counted, since a carrier might trap itself more deeply. If it is counted, then by r²SCAN+rVV10's own states, at +4, +3, +2, +1, 0, −1 and −2, the metastable (−1/−2) lies 0.21 eV above the valence-band top.", "With the Fermi level at the valence-band top, the formation energy is 3.32 eV at a charge of +4 and 2.68 eV at +3. By these runs those charges are never stable, and in a larger cell the defect may not keep them.", "At a charge of +1, where it isn't stable, the last carriers may be the band's own, which only so small a cell holds near the defect. An electron that might trap itself beside it wasn't sought. Only the nearest neighbours are listed, so longer bonds may be left out."]}, "run_times": {"this_property": ["Our DFT code, r²SCAN single point (20 atoms, 18 k-points): 13 s on 4 vCPUs (Intel Xeon 6975P-C).", "Our DFT code, r²SCAN single point (20 atoms, 60 k-points): 12 s on 16 vCPUs (AMD EPYC).", "Our DFT code, r²SCAN single point with band energies, 4 runs (20 atoms): from 16 s (18 k-points, bands at 10 k-points) to 97 s (18 k-points, bands at 26 k-points) on 4 vCPUs, summing to 4.0 min.", "Our DFT code, HSE06 single point with band energies (20 atoms, 24 k-points, bands at 3 k-points): 6.1 min on 32 vCPUs (Intel Xeon).", "Our DFT code, r²SCAN DFPT Γ-point phonons, permittivity and Born charges with their ground state (20 atoms, 36 k-points, further k-points of its own for the field's response): 4.0 min on 16 vCPUs (AMD EPYC).", "pydefect, finite-size charge corrections, 30 runs: 2 to 12 s each on 4 vCPUs (AMD EPYC), summing to 1.7 min.", "Its runs, timed or not, include those on the perfect crystal, and any on an element, but not those behind its hull of competing phases."]}}